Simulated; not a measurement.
{"formula": "Ru2HfIn", "space_group": "P4/mmm", "property": "electric field gradients and quadrupole couplings", "method": {"name": "r²SCAN", "program": "dft", "known_error": "In our tests on 74 crystals, 83 quadrupole couplings of various elements lay typically 10% from the measured ones, and within 25% four times in five, though small ones can be far off."}, "notes": ["The gradients are for atoms at rest. Vzz is the tensor's principal value of largest size. A coupling is the size of eQVzz/h, for the isotope's tabulated quadrupole moment Q (Stone, IAEA, INDC(NDS)-0833, 2021).", "Spin–orbit coupling is left out, which can move the gradients at and beside Hf and In. In our tests it moved some heavy elements' by next to nothing, and Bi's in Bi₂Se₃ by over half."], "caution": "Some of these results are doubtful; see the notes after them.", "structure": {"cell": {"a": 3.23, "c": 6.375}, "sites": [["Ru", "2g", 0, 0, 0.2469], ["Hf", "1c", 0.5, 0.5, 0], ["In", "1d", 0.5, 0.5, 0.5]], "relaxed_in": "r²SCAN", "starting_structure": "a calculated one from the Alexandria database"}, "values": {"sites": {"Ru": {"Vzz_1e21_V_per_m2": -2.99, "asymmetry": 0.0, "isotope": "101Ru", "quadrupole_coupling_size_MHz": 33.3, "highest_NQR_line_MHz": 9.99}, "Hf": {"Vzz_1e21_V_per_m2": 5.09, "asymmetry": 0.0, "isotope": "177Hf", "quadrupole_coupling_size_MHz": 415, "highest_NQR_line_MHz": 88.8}, "In": {"Vzz_1e21_V_per_m2": -3.2, "asymmetry": 0.0, "Vzz_axis": "along c", "isotope": "115In", "quadrupole_coupling_size_MHz": 59.7, "highest_NQR_line_MHz": 9.94}}}, "ground_state": {"method": "r²SCAN", "program": "dft", "energy_above_hull_meV_per_atom": 37, "magnetic_order": "none"}, "notes_on_the_results": {"notes": ["By Löwdin's projections, In's p orbital along the axis of Vzz holds 0.79 electrons, and the two across it 0.72 each on average. These counts move charge from anions to cations, so they compare only between sites with like neighbours, and to about 0.03 electron. In our tests an imbalance of under 0.2 electron followed the gradient poorly.", "At Ru and Hf, a coarser mesh of k-points may change the gradient by up to a quarter, or by 0.04 × 10²¹ V/m² where it is small."]}, "run_times": {"this_property": ["r²SCAN single point with electric field gradients (4 atoms, 15,000 k-points): 25 s on 16 vCPUs (Intel Xeon).", "r²SCAN single point with electric field gradients (4 atoms, 5,832 k-points): 44 s on 4 vCPUs (Intel Xeon).", "r²SCAN single point (4 atoms, 3,150 k-points): 31 s on 4 vCPUs (Intel Xeon).", "Together these used 12 vCPU-minutes."]}}